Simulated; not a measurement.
{"formula": "WO2I2", "space_group": "P4/mmm", "property": "orbital make-up of the electronic states", "method": {"name": "r²SCAN+rVV10, with Löwdin's projections of the states", "program": "our DFT code", "known_error": "In our tests on 61 crystals, our DFT code and VASP agreed within 0.05 eV on a centre and 1 point on a share nine times in ten, but another choice of orbitals often changes a share by 10 to 60% of itself, and typically moves a centre by 0.1 eV, or by 0.3 for an early metal's d and 0.7 for a metal's p."}, "notes": ["Our DFT code projects the states on free atoms' orbitals, made orthogonal by Löwdin's method, and our own script averages over energy, so counts and shares are approximate.", "A shell's centre is the mean energy of the middle 80% of its filled states, over all its element's atoms, and its marks are the means around their 10% and 90% points. Its count includes its share of the bonds, so a formally empty shell has one too.", "What a shell has below the lowest energy that is counted, as in the 2s bands of N, O and F, is left out, so its count can be short.", "Energies are from the Fermi level, and states are counted down to −12 eV. A shell may have gaps between its marks, so its centre is a mean and needn't be a level. Weight in a distant band can pull a mark far out, and the centre too.", "Densities of states are of both spins, and are converged to about 5%, except beside narrow peaks and in dips. Those at the Fermi level are averaged over about 0.1 eV, so beside a steep edge they take in its tail.", "The rest of the states lies in shells that aren't named, such as most elements' outer s, or in no orbital, as between the atoms. Most metals' empty p shells aren't projected on, so their neighbours' counts and shares take in part of that weight.", "These states are calculated without spin–orbit coupling, which would split I 5p and W 5d."], "caution": "The crystal's structure or ground state is in some doubt; see the notes after the results.", "structure": {"cell": {"a": 3.785, "c": 9.273}, "sites": [["W", "1a", 0, 0, 0], ["O", "2f", 0, 0.5, 0], ["I", "2g", 0, 0, 0.2913]], "relaxed_in": "r²SCAN+rVV10", "starting_structure": "a calculated one from the Alexandria database"}, "values": {"filled_shells": {"W 5d": {"electrons_per_atom": 3.5, "centre_eV": -4.92, "lower_mark_eV": -7.9, "upper_mark_eV": -1.4}, "O 2p": {"electrons_per_atom": 4.8, "centre_eV": -4.91, "lower_mark_eV": -7.7, "upper_mark_eV": -2.4}, "I 5p": {"electrons_per_atom": 5.1, "centre_eV": -2.11, "lower_mark_eV": -4.3, "upper_mark_eV": -0.7}}, "states_at_the_fermi_level_per_eV_per_atom": 0.17, "mean_states_per_eV_per_atom_in_ranges_from_the_fermi_level": {"−1.5 to 0 eV": 0.53, "−0.3 to 0 eV": 0.3, "0 to 0.3 eV": 0.069, "0 to 1.5 eV": 0.32}, "shares_at_the_fermi_level_percent": {"I 5p": 83, "W 5d": 14, "O 2p": 2, "the rest": 1}, "states_at_the_fermi_level_per_eV_per_atom_of_its_element": {"W 5d": 0.12, "O 2p": 0.009, "I 5p": 0.34}}, "ground_state": {"method": "r²SCAN+rVV10", "program": "our DFT code", "energy_above_hull_meV_per_atom": 24, "magnetic_order": "none"}, "notes_on_the_results": {"notes": ["Within 1.5 eV of the Fermi level the density of states, per eV and atom and averaged over about 0.1 eV, is highest (0.96) at +0.90 eV. It stays above half of that from +0.73 to +1.08 eV. Within 1.5 eV of the Fermi level it is lowest (0.040) at +0.30 eV.", "The remaining notes are on the crystal's structure and ground state.", "The crystal lies 24 meV per atom above another structure of this formula, one from our own calculations in space group C2/c.", "The ground state's bands, in r²SCAN+rVV10, touch or overlap only slightly, and that functional can close a real gap.", "Spin–orbit coupling takes the ground state's density of states at the Fermi level from 0.17 to 0.20 per eV per atom."]}, "run_times": {"this_property": ["Our DFT code, r²SCAN+rVV10 single point with density of states (5 atoms, 324 k-points, 2,023-point k-mesh for the density of states): 36 s on 4 vCPUs (Intel Xeon)."]}}